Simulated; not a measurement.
{"formula": "CsGdHgSe3", "space_group": "Cmcm", "property": "relaxed structure and ground state", "method": {"name": "rev-vdW-DF2", "program": "VASP 6.6.1", "in_general": "The crystal is relaxed with density functional theory in VASP, a plane-wave PAW code, using rev-vdW-DF2, a nonlocal van der Waals functional, with spin. DFT starts from a learned potential's guess (PET-MAD or PET-OMat) where that lies near the starting structure, and from the starting structure too where the guess goes far. A few collinear magnetic orders are tried wherever a moment survives, and the relaxation keeps the starting symmetry unless such an order lowers it. All this is at 0 K, for perfectly ordered crystals, without zero-point energy, spin–orbit coupling or a Hubbard U. VASP gives the energies, forces and stresses, and our own optimiser moves the atoms and the cell, with the stress corrected for the finite cutoff."}, "values": {"volume_Å3_per_atom": 31.39, "density_g_per_cm3": 6.41, "formation_energy_eV_per_atom": -1.274, "band_gap_eV": 1.27, "least_direct_gap_eV": 1.27, "magnetic_order": "antiferromagnetic", "net_spin_moment_μB_per_formula_unit": 0.0, "largest_atomic_spin_moment_μB": 6.88}, "structure": {"cell": {"a": 4.288, "b": 15.83, "c": 11.101}, "sites": [["Cs", "4c", 0, 0.2554, 0.25], ["Gd", "4a", 0, 0, 0], ["Hg", "4c", 0, 0.5469, 0.25], ["Se", "4c", 0, 0.9375, 0.25], ["Se", "8f", 0, 0.3764, 0.5408]], "relaxed_in": "rev-vdW-DF2", "starting_structure": "a measured one from the Crystallography Open Database", "before_relaxation": {"space_group": "Cmcm", "cell": {"a": 4.276, "b": 15.877, "c": 11.114}, "sites": [["Cs", "4c", 0, 0.2566, 0.25], ["Gd", "4a", 0, 0, 0], ["Hg", "4c", 0, 0.546, 0.25], ["Se", "4c", 0, 0.9392, 0.25], ["Se", "8f", 0, 0.3772, 0.544]]}}, "measured": ["Measured at 153 K: a = 4.276 Å, b = 15.877 Å and c = 11.114 Å (Mitchell et al., Inorganic Chemistry, 2003; COD 4313801). The relaxed volume is 0.1% smaller. In the measured cell, the relaxed fractional coordinates put every atom within 0.04 Å of its measured place."], "notes_on_the_results": {"notes": ["Relaxed CsGdHgSe₃: space group Cmcm, 12 atoms in the primitive cell, 31.39 Å³ per atom, 6.41 g/cm³", "Neighbours: Cs has 8 Se (2 at 3.59, 2 at 3.75 and 4 at 3.79 Å). Gd has 6 Se (4 at 2.94 and 2 at 2.95 Å) [GdSe₆ octahedron, angles 86 to 94°]. Hg has 4 Se (2 at 2.62 and 2 at 2.76 Å) [HgSe₄ tetrahedron, angles 102 to 125°]. Se1 has 2 Hg at 2.76 Å, 2 Gd at 2.95 Å and 2 Cs at 3.59 Å. Se2 has 1 Hg at 2.62 Å, 2 Gd at 2.94 Å and 3 Cs (1 at 3.75 and 2 at 3.79 Å). The shortest Gd–Hg distance is 3.58 Å and Cs–Hg 3.94 Å.", "Formation energy: −1.274 eV per atom, from bcc Cs (space group Im-3m), hcp Gd (space group P6_3/mmc, antiferromagnetic in rev-vdW-DF2, unlike the real metal), β-Hg (space group I4/mmm; rev-vdW-DF2 puts this form 18 meV per atom lower than α-Hg) and trigonal Se (space group P3_121).", "Magnetism: antiferromagnetic, with no net moment. Spins are opposed in all of the Gd–Gd pairs at 4.29 Å and in all at 5.55 Å. The spins form alternating (112) layers, 3.3 Å apart. The pairs that Se bridges at over 140° are Gd–Se–Gd at 5.55 Å (141°), all opposed. The moments within atomic spheres, whose radii are about 0.4 of each atom's shortest bond and so grow with it, are Gd ±6.88 μB.", "This is the lowest state found from nine collinear starts. On the structure relaxed from parallel spins, rougher runs with fewer k-points give the states these energies in meV per Gd, by the share of Gd–Gd pairs that are opposed: all at 4.29 Å, half at 5.55 Å and half at 8.20 Å, −5.6; this order (all at 4.29 Å, all at 5.55 Å and half at 8.20 Å), −5.3; all at 4.29 Å, none at 5.55 Å and half at 8.20 Å, −3.6; none at 4.29 Å, all at 5.55 Å and all at 8.20 Å, −2.2; parallel, 0. With the full k-points, and relaxed only where that promised a gain, this state lies 4.6 meV per Gd below parallel spins. Relaxing this order promised next to no gain, so its structure is the one to which the parallel start relaxed. The order that is lowest in the list ends 0.7 meV per Gd above this one. The list leaves out further states, from −2.0 up.", "Band gap (rev-vdW-DF2): 1.27 eV, direct. That is in the zone of the magnetic cell, which is twice as large as the crystal's primitive cell and folds its bands."]}, "run_times": {"this_calculation": ["VASP, rev-vdW-DF2 single point, 7 runs (12 atoms, spin-polarised): from 81 s (16 k-points, light settings) to 6.6 min (80 k-points) on 16 vCPUs, summing to 22 min.", "VASP, rev-vdW-DF2 single point, 10 runs (24 atoms, spin-polarised): from 4.8 min (8 k-points, light settings) to 28 min (12 k-points, light settings) on 32 vCPUs (AMD EPYC), summing to 2.1 h.", "The learned potential PET-OMat, finite-difference Hessian to precondition DFT's relaxation (12 atoms): 13 s on 4 vCPUs (AMD EPYC).", "VASP, rev-vdW-DF2 relaxation (12 atoms, 20 k-points, spin-polarised, 4 steps): 6.5 min on 16 vCPUs (AMD EPYC).", "VASP, rev-vdW-DF2 single point with band energies (24 atoms, 40 k-points, bands at 81 k-points, spin-polarised): 49 min on 32 vCPUs (AMD EPYC).", "Together these used 100 vCPU-hours."]}}